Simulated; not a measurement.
{"formula": "AlPoI", "space_group": "P2_1/c", "property": "one free layer's structure and bands, and the energy to peel it off the crystal", "method": {"name": "r²SCAN+rVV10, with HSE06 for the gap that is marked so", "program": "dft", "known_error": "In our tests its exfoliation energies lay within the wide scatter of measurements for three crystals and 35% under the one measurement for a fourth, the gaps of 11 monolayers were on average a fifth narrower than tunnelling spectra give on a substrate (which itself narrows them), and the ionisation energies of three dichalcogenides were within 0.15 eV of the usual values on a substrate, so that with the narrow gaps their affinities came out 0.4 to 0.6 eV too large, while wide-gap BN's ionisation energy was 1.5 eV too small. Those tests were all without HSE06."}, "notes": ["The layer's other figures leave out spin–orbit coupling.", "The layer was relaxed with about 14 Å of vacuum between its images, keeping its symmetry, and wasn't tested for distortions or unstable vibrations. Its cell is converged to about 0.3% by its stress, with any steps made between relaxations in fixed cells.", "The space group and the ground state are the bulk crystal's, as are the sizes of the errors in the later notes, though their warnings about the method hold for the layer too.", "The remaining notes are on the crystal's structure and ground state.", "Rough estimates, from structures that learned potentials relaxed, put some other structures of this formula higher, and DFT didn't calculate them.", "Nearly all the compounds of Po from which the hull is built are copies of like elements' compounds, so a missing competing phase is likelier than usual.", "Without spin–orbit coupling, the gap in r²SCAN+rVV10 of a compound of Pb, Bi or Po can be far wider than the real one, as it is in PbTe and Bi₂Te₃.", "With spin–orbit coupling a gap in r²SCAN+rVV10 is usually too narrow, so it needn't be nearer the real one than the gap without."], "caution": "Some of these results are doubtful; see the notes after them.", "values": {"exfoliation_energy_meV_per_Å2": 13.7, "exfoliation_energy_meV_per_atom": 70, "layer_band_gap_eV": 2.9, "layer_gap_is_direct": true, "layer_valence_top_at": "Γ", "layer_conduction_bottom_at": "Γ", "layer_band_gap_hse06_eV": 3.26, "layer_band_gap_with_spin_orbit_eV": 2.3, "layer_ionisation_energy_eV": 6.08, "layer_electron_affinity_eV": 3.17, "layer_magnetic_order": "none", "layer_thickness_between_outermost_nuclei_Å": 5.08, "layer_strain_when_freed_percent": {"least": -0.3, "greatest": 0.4}, "layer_spacing_in_the_crystal_Å": 7.33, "shortest_contact_between_layers_Å": 4.13}, "structure": {"free_layer": {"layer_group_in_its_standard_setting": "p2_1/b11", "cell": {"a": 7.502, "b": 8.143, "gamma": 90.0}, "columns": ["element", "x", "y", "height_Å"], "atoms": [["Al", 0.1944, 0.6146, -0.404], ["Al", 0.3056, 0.1146, -0.404], ["Al", 0.6944, 0.8854, 0.404], ["Al", 0.8056, 0.3854, 0.404], ["Po", 0.6531, 0.1559, -1.24], ["Po", 0.8469, 0.6559, -1.24], ["Po", 0.1531, 0.3441, 1.24], ["Po", 0.3469, 0.8441, 1.24], ["I", 0.1374, 0.0582, -2.541], ["I", 0.3626, 0.5582, -2.541], ["I", 0.6374, 0.4418, 2.541], ["I", 0.8626, 0.9418, 2.541]], "relaxed_in": "r²SCAN+rVV10"}, "bulk_crystal": {"cell": {"a": 8.216, "b": 7.475, "c": 8.167, "beta": 116.8}, "sites": [["Al", "4e", 0.0534, 0.193, 0.411], ["Po", "4e", 0.1704, 0.6542, 0.9201], ["I", "4e", 0.3454, 0.1386, 0.1033]], "relaxed_in": "r²SCAN+rVV10", "starting_structure": "a guess, made by putting other elements into another crystal's structure, with its cell estimated from like compounds, by learned potentials and a fit to DFT's volumes"}}, "ground_state": {"method": "r²SCAN+rVV10", "program": "dft", "energy_above_hull_meV_per_atom": 0, "magnetic_order": "none"}, "notes_on_the_results": {"notes": ["Where the edges lie is less sure than the gap, since other valleys may come close.", "In HSE06, by the DFT code, at the same positions and without spin–orbit coupling, the layer's gap is 3.26 eV, direct or nearly so. The crystal's gap in HSE06 is 2.89 eV.", "In the DFT code's r²SCAN+rVV10, the layer's gap is 2.30 eV with spin–orbit coupling and 2.90 eV without.", "The shortest contact between the crystal's layers is Po–I, which may be partly a chemical bond, unlike those in the van der Waals crystals of our tests."]}, "run_times": {"this_property": ["r²SCAN+rVV10 single point, 15 runs (12 atoms): from 45 s (36 k-points) to 2.5 min (9 k-points, cell with vacuum) on 4 vCPUs (Intel Xeon), summing to 20 min.", "r²SCAN+rVV10 relaxation in a fixed cell, 4 runs (12 atoms, 9 k-points, cell with vacuum): from 67 s (3 steps) to 2.2 min (4 steps) on 16 vCPUs (Intel Xeon), summing to 6.5 min.", "r²SCAN+rVV10 single point with band energies, 6 runs (12 atoms, cell with vacuum): from 18 s (9 k-points, bands at 20 k-points) to 84 s (8 k-points, bands at 54 k-points) on 16 vCPUs, summing to 4.2 min.", "HSE06 single point with band energies (12 atoms, 4 k-points, bands at 5 k-points, cell with vacuum): 26 s on 32 vCPUs (AMD EPYC).", "HSE06 single point with band energies (12 atoms, 3×3×3 k-mesh, bands at 1 k-point): 45 s on 16 vCPUs (Intel Xeon).", "r²SCAN+rVV10+SOC single point with band energies, 2 runs (12 atoms, 9 k-points, cell with vacuum): 4.0 min (bands at 13 k-points) and 7.7 min (with a search for the band edges over many further k-points) on 16 vCPUs (Intel Xeon).", "Together these used 7.7 vCPU-hours."]}}